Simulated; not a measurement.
{"formula": "Y3IrS2", "space_group": "I4/mmm", "property": "band gap", "method": {"name": "HSE06, without phonons or spin–orbit coupling", "program": "dft", "known_error": "In our tests HSE06 closed several narrow gaps, of up to 0.3 eV, and an optical one of 0.75 eV. A zero can also be false where the real crystal has a lower symmetry."}, "notes": ["The calculation keeps the crystal's symmetry, so it could miss a gap that needs orbitals or charges to order, or atoms to pair."], "structure": {"cell": {"a": 3.978, "c": 16.925}, "sites": [["Y", "2a", 0, 0, 0], ["Y", "4e", 0, 0, 0.3411], ["Ir", "2b", 0, 0, 0.5], ["S", "4e", 0, 0, 0.1743]], "relaxed_in": "r²SCAN", "starting_structure": "a calculated one from the Alexandria database"}, "values": {"band_gap_eV": 0.0, "band_gap_with_spin_orbit_eV": null}, "ground_state": {"method": "r²SCAN", "program": "dft", "energy_above_hull_meV_per_atom": 55, "band_gap_eV": 0.0, "band_gap_with_spin_orbit_eV": 0.0, "magnetic_order": "none"}, "notes_on_the_results": {"notes": ["HSE06 with spin–orbit coupling wasn't run, since so plain a metal would have no gap with it either."]}, "run_times": {"this_property": ["HSE06 single point with band energies (6 atoms, 147 k-points, bands at 8 k-points): 16 s on 16 vCPUs (AMD EPYC).", "HSE06 single point (6 atoms, 147 k-points): 15 s on 16 vCPUs (AMD EPYC).", "Together these used 8.3 vCPU-minutes."]}}